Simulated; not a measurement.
{"formula": "Fe5O2F8", "space_group": "P2_1", "property": "electric field gradients and quadrupole couplings", "method": {"name": "r²SCAN+U (U = 2.5 eV on Fe)", "program": "dft", "known_error": "In our tests on 74 crystals, none a known magnet or with a U, 83 quadrupole couplings lay typically 10% from the measured ones, but small ones can be far off, and in four salts with nearly degenerate d orbitals Fe's Mössbauer splittings were mostly 1.6 to 3 times too large."}, "notes": ["The gradients are for atoms at rest. Vzz is the tensor's principal value of largest size. A coupling is the size of eQVzz/h, for the isotope's tabulated quadrupole moment Q (Stone, IAEA, INDC(NDS)-0833, 2021). A site's number counts its element's sites in the structure's order.", "The gradients are those of the magnetic state, whose order, uneven filling of the orbitals or slight distortion can give a site a gradient or an asymmetry that the structure's symmetry forbids. Where it makes a site's atoms differ, the largest is given. An NQR line leaves out the hyperfine field of that order, which would split it.", "The remaining notes are on the crystal's structure and ground state.", "In our tests on five chlorides and bromides, the gap in r²SCAN with a U was up to 1.5 eV too narrow. We have tested no fluoride, whose gap may be several eV too narrow.", "r²SCAN+U can choose the wrong magnetic order, or give one to a crystal that really has none."], "caution": "Some of these results are doubtful; see the notes after them.", "structure": {"cell": {"a": 7.902, "b": 4.706, "c": 9.896, "beta": 107.33}, "sites": [["Fe", "2a", 0.0394, 0, 0.163], ["Fe", "2a", 0.156, 0.4341, 0.4472], ["Fe", "2a", 0.251, 0.9388, 0.755], ["Fe", "2a", 0.3364, 0.474, 0.0404], ["Fe", "2a", 0.4309, 0.9642, 0.3477], ["O", "2a", 0.1848, 0.6695, 0.8614], ["O", "2a", 0.1951, 0.163, 0.3184], ["F", "2a", 0.0299, 0.1708, 0.7283], ["F", "2a", 0.0941, 0.246, 0.0133], ["F", "2a", 0.1109, 0.7663, 0.5691], ["F", "2a", 0.2631, 0.7557, 0.1617], ["F", "2a", 0.32, 0.2493, 0.6412], ["F", "2a", 0.3967, 0.6482, 0.4715], ["F", "2a", 0.4056, 0.1583, 0.9264], ["F", "2a", 0.4894, 0.7681, 0.7738]], "relaxed_in": "r²SCAN+U (U = 2.5 eV on Fe)", "starting_structure": "a calculated one from the Materials Project"}, "values": {"sites": {"Fe1": {"Vzz_1e21_V_per_m2": -9.12, "asymmetry": 0.5}, "Fe2": {"Vzz_1e21_V_per_m2": 11.6, "asymmetry": 0.4}, "Fe3": {"Vzz_1e21_V_per_m2": -11.5, "asymmetry": 0.31}, "Fe4": {"Vzz_1e21_V_per_m2": 17.6, "asymmetry": 0.42}, "Fe5": {"Vzz_1e21_V_per_m2": 18.8, "asymmetry": 0.3}, "O1": {"Vzz_1e21_V_per_m2": -4.12, "asymmetry": 0.43, "Vzz_axis": "at 90° to its shortest bond (to Fe)", "isotope": "17O", "quadrupole_coupling_size_MHz": 2.55, "highest_NQR_line_MHz": 0.739}, "O2": {"Vzz_1e21_V_per_m2": -3.2, "asymmetry": 0.71, "Vzz_axis": "at 88° to its shortest bond (to Fe)", "isotope": "17O", "quadrupole_coupling_size_MHz": 1.98, "highest_NQR_line_MHz": 0.55}, "F1": {"Vzz_1e21_V_per_m2": -7.99, "asymmetry": 0.83}, "F2": {"Vzz_1e21_V_per_m2": -7.08, "asymmetry": 0.96}, "F3": {"Vzz_1e21_V_per_m2": -7.49, "asymmetry": 0.71}, "F4": {"Vzz_1e21_V_per_m2": -6.34, "asymmetry": 0.89}, "F5": {"Vzz_1e21_V_per_m2": -6.57, "asymmetry": 0.83}, "F6": {"Vzz_1e21_V_per_m2": -6.34, "asymmetry": 0.54}, "F7": {"Vzz_1e21_V_per_m2": -7.3, "asymmetry": 0.46}, "F8": {"Vzz_1e21_V_per_m2": -7.43, "asymmetry": 0.48}}}, "ground_state": {"method": "r²SCAN+U", "program": "dft", "energy_above_hull_meV_per_atom": 37, "magnetic_order": "antiferromagnetic"}, "notes_on_the_results": {"notes": ["By Löwdin's projections, O1's p orbital along the axis of Vzz holds 1.79 electrons, and the two across it 1.69 each on average; O2's p orbital along the axis of Vzz holds 1.80 electrons, and the two across it 1.71 each on average. These counts move charge from anions to cations, so they compare only between sites with like neighbours, and to about 0.03 electron. In our tests an imbalance of under 0.2 electron followed the gradient poorly.", "Where the asymmetry is near 1, Vzz's sign and axis say little.", "The remaining notes are on the crystal's structure and ground state.", "The electrons with a U may settle in several states, and this is the lowest that a search found in this cell."]}, "run_times": {"this_property": ["r²SCAN+U single point with electric field gradients (30 atoms, 120 k-points, spin-polarised): 4.2 min on 16 vCPUs (AMD EPYC).", "r²SCAN+U single point (30 atoms, 120 k-points, spin-polarised): 4.4 min on 16 vCPUs (AMD EPYC).", "Together these used 2.3 vCPU-hours."]}}